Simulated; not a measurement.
{"material": "amorphous SiO₂/largely crystalline HfO₂ with an oxide layer of 75% Sc and 25% Y", "family": "dipole layers between amorphous silica and largely crystalline hafnia", "design": {"dopant": "Y", "codopant": "Sc", "share": 75}, "added_cations_1e14_per_cm2": {"Sc": 5.44, "Y": 1.81}, "method": "Learned potentials made this structure. NEP89 quenched the two films, and PET-MAD relaxed them, and then, with every mass set to 25 u, melted the middle of the stack at 5000 K, held it at 3200 K for 4.5 ps, cooled it to 1400 K in 9 ps and then to 100 K, and relaxed it. r²SCAN at 500 eV (PAW, Γ point, dipole correction) then relaxed it for up to 12 steps, towards 0.12 eV/Å. Atoms tagged 0 stayed where the potentials put them, and those tagged 2 moved as one body. The undoped stacks' and crystalline oxides' values were calculated beforehand in the DFT code, with the same PAW files. A threshold shift is the vacuum step of a blank, which is the same stack with a layer of HfO₂, less this stack's.", "check_against_measurements": "This method missed its check: for six elements, differences between mean shifts were 0.32 V off, where 0.25 was allowed and predicting no change gives 0.44. That supports a large change's direction, and not its size. The other quantities are unchecked. Measured with Sc alone, in other stacks: −0.05 V for a whole film of its oxide, with fixed charge taken out (Adachi et al., ECS Transactions 11(4), 157, 2007). Measured with Y alone, in other stacks: −0.14 V for 0.1 nm of its oxide, and −0.22 V for 0.7 nm (Zheng et al., IEEE Transactions on Electron Devices, 2022).", "limits": "There is no silicon channel, gate metal or fixed charge, and the layer was put at the interface by hand. The potentials have no explicit long-range electrostatics. PET-MAD's energies favour large dipoles more than r²SCAN's do, so it probably exaggerates differences between layers. The slab's free faces can set its gap. The melt's height is fixed by an assumed volume for each oxide, which the added thickness mostly repeats.", "note": "This is one small glass. Its step scatters from glass to glass by 0.6 to 1.2 V, depending on the layer, so only the mean of many is a prediction. A state's shares are as the DFT code divides it among the atoms, and another division would give other shares.", "zero_of_the_shifts": "The blank only adds HfO₂ to HfO₂, which should shift nothing, yet its vacuum step lies 0.26 ± 0.05 V from that of the stack with no layer, for an unknown cause. So the zero of these shifts is unsure by about that much, and those from the blank were mostly more negative than the measured ones. This layer's mean shift is negative from the blank and positive from the stack with no layer, so the calculation doesn't show which way it moves a threshold.", "threshold_shift_of_all_cells_V": {"mean": -0.136, "standard_error": 0.066, "cells": 128, "mean_from_the_stack_with_no_layer": 0.129}, "r2SCAN": {"vacuum_step_hafnia_less_silica_eV": -1.592, "slab_gap_eV": 4.381, "highest_filled_state_shares": {"O": 0.95, "Si": 0.03, "Hf": 0.0, "Sc": 0.02, "Y": 0.0}, "lowest_empty_state_shares": {"O": 0.38, "Si": 0.0, "Hf": 0.56, "Sc": 0.05, "Y": 0.0}, "threshold_shift_V": -0.266, "largest_force_left_eV_per_angstrom": 0.051, "dopants": {"Sc": {"effective_coordination_number": 5.0, "oxygen_bond_angstrom": 2.09, "share_of_its_oxygens_on_Si": 0.33, "share_of_its_oxygens_on_Hf": 0.73}, "Y": {"effective_coordination_number": 5.24, "oxygen_bond_angstrom": 2.294, "share_of_its_oxygens_on_Si": 0.8, "share_of_its_oxygens_on_Hf": 0.4}}, "Si_O_Si_bridges": 40, "oxygens_on_one_Si": 16, "O_O_bonds": 0}, "structure_from_the_learned_potentials": {"cell_angstrom": [10.5, 10.5, 29.0], "elements": "O O Si O Si O O O O O Si Si O O O O O O O Si O O Si O O O O O Si O O O O Si O Si O Si O O Si O O O Si O O O Si O Si Si Si Si Si O O O O O O O O O Si Si Si Si O Si O Si Hf O O O Hf Hf O O O O O O Hf Hf O O O O O O O O O O O O O O O Hf Hf O O Hf Hf O O Hf Hf O O O Hf O O Hf Hf Hf O Hf O O O O O Hf O O Hf Hf O Hf O O O O Hf Hf O O Hf Hf Sc Sc O Y O O O O Sc O O Sc O Sc O Y O O Sc O", "tags": "00010011011110000011101100110101000001010110010010111111110011111000000011221221212122212111122122222211211112222122112211212112221121111212111211111111111111111111", "positions_angstrom": [[3.497, 2.172, 6.306], [4.709, 10.22, 8.633], [0.591, 2.062, 8.668], [7.455, 2.585, 9.317], [2.102, 1.363, 6.316], [1.678, 7.81, 5.208], [1.07, 1.978, 10.202], [3.195, 3.481, 10.687], [9.574, 1.588, 8.324], [8.735, 0.631, 10.558], [6.101, 3.393, 9.181], [9.951, 5.643, 12.08], [5.731, 3.899, 10.694], [1.025, 2.388, 5.65], [9.637, 4.157, 6.399], [4.038, 8.484, 5.86], [7.383, 0.137, 8.275], [5.687, 0.768, 6.466], [4.559, 8.621, 10.627], [4.29, 4.528, 11.216], [9.993, 6.177, 10.549], [10.448, 8.305, 8.941], [4.651, 10.273, 10.272], [8.411, 5.589, 12.644], [1.365, 6.654, 7.588], [8.922, 6.267, 8.019], [8.049, 7.889, 10.067], [2.282, 7.724, 9.87], [2.509, 8.99, 5.966], [9.889, 5.015, 18.021], [2.26, 10.498, 5.441], [3.425, 0.766, 10.792], [4.19, 7.248, 8.236], [8.236, 1.189, 9.143], [9.948, 6.637, 5.673], [6.011, 10.142, 7.607], [7.526, 5.428, 5.979], [3.857, 7.392, 9.828], [5.747, 3.474, 6.38], [6.685, 9.202, 15.257], [4.978, 2.168, 6.92], [10.264, 5.872, 15.523], [0.081, 4.143, 12.226], [4.911, 2.234, 8.563], [9.001, 5.64, 6.527], [8.332, 9.928, 12.736], [5.216, 6.1, 6.34], [1.629, 1.094, 7.864], [0.46, 2.766, 13.061], [0.963, 3.523, 8.028], [8.66, 0.904, 12.185], [9.302, 7.165, 9.376], [5.561, 8.747, 14.088], [2.455, 2.063, 11.046], [1.033, 6.489, 14.644], [4.133, 5.999, 10.599], [4.592, 4.54, 12.809], [1.976, 2.314, 12.588], [6.573, 4.87, 8.433], [2.074, 9.091, 7.518], [2.78, 7.538, 17.968], [7.632, 2.099, 12.536], [10.098, 1.462, 12.682], [6.083, 0.091, 10.865], [6.661, 8.638, 16.767], [6.244, 4.941, 6.826], [4.938, 7.596, 6.868], [1.471, 7.997, 8.514], [6.199, 8.6, 7.14], [1.042, 6.544, 5.989], [1.518, 5.007, 5.706], [0.704, 3.779, 6.425], [9.77, 9.064, 19.638], [6.052, 2.284, 17.804], [6.36, 6.533, 21.977], [9.86, 4.01, 21.787], [6.349, 3.707, 19.695], [8.109, 5.417, 22.269], [8.105, 9.296, 23.723], [8.056, 10.366, 20.121], [6.359, 4.008, 21.785], [1.094, 2.57, 20.002], [2.859, 6.532, 21.978], [4.708, 4.911, 16.269], [4.608, 5.418, 22.269], [1.108, 0.17, 22.255], [8.112, 6.858, 23.789], [8.192, 5.078, 20.146], [9.858, 1.289, 21.969], [1.618, 7.819, 15.339], [8.141, 2.598, 19.521], [2.718, 5.055, 18.229], [4.649, 5.082, 20.052], [4.606, 9.297, 23.727], [4.609, 6.857, 23.792], [4.627, 2.576, 19.843], [6.356, 9.26, 21.773], [4.607, 4.044, 23.738], [9.859, 6.535, 21.967], [4.607, 1.602, 23.784], [9.859, 9.263, 21.771], [6.36, 8.007, 23.36], [1.105, 1.12, 18.544], [6.958, 9.879, 17.83], [2.859, 9.258, 21.773], [9.757, 3.826, 16.176], [9.874, 3.728, 19.664], [1.187, 7.836, 19.997], [5.312, 8.019, 17.424], [1.108, 5.418, 22.268], [9.859, 8.005, 23.354], [1.11, 4.044, 23.74], [1.108, 1.601, 23.786], [2.618, 10.162, 18.089], [2.859, 8.007, 23.36], [2.858, 1.284, 21.968], [9.97, 7.584, 18.233], [4.392, 1.089, 18.223], [9.859, 2.751, 23.367], [6.358, 2.75, 23.365], [6.552, 5.031, 18.115], [6.464, 3.791, 16.401], [8.107, 4.043, 23.741], [1.066, 10.366, 20.153], [2.857, 4.008, 21.784], [8.194, 2.602, 16.48], [0.221, 3.082, 14.639], [4.607, 0.168, 22.253], [1.104, 6.856, 23.789], [6.358, 1.285, 21.971], [3.726, 4.203, 14.691], [2.893, 3.69, 19.68], [8.108, 1.601, 23.788], [2.893, 8.879, 19.675], [7.917, 7.83, 19.701], [3.214, 2.389, 14.978], [1.002, 5.142, 20.138], [1.107, 9.296, 23.726], [1.103, 6.423, 18.553], [8.108, 0.171, 22.254], [4.394, 7.94, 14.842], [7.733, 7.407, 16.678], [6.316, 9.003, 19.713], [2.858, 2.75, 23.363], [7.146, 8.983, 11.461], [4.705, 1.148, 14.718], [2.146, 5.342, 14.449], [6.921, 3.939, 12.984], [7.824, 4.811, 15.223], [0.166, 6.701, 13.183], [10.364, 2.582, 17.766], [5.744, 2.98, 14.681], [8.195, 1.178, 18.097], [9.883, 10.492, 18.165], [4.986, 10.126, 13.484], [4.475, 6.206, 18.284], [4.459, 0.157, 16.394], [8.306, 6.356, 18.428], [2.797, 2.252, 18.106], [8.368, 6.884, 14.539], [4.64, 7.794, 19.862], [6.523, 7.815, 13.131], [3.268, 8.658, 16.277], [4.642, 10.39, 19.897]]}, "structure_after_r2SCAN": {"cell_angstrom": [10.5, 10.5, 29.0], "elements": "O O Si O Si O O O O O Si Si O O O O O O O Si O O Si O O O O O Si O O O O Si O Si O Si O O Si O O O Si O O O Si O Si Si Si Si Si O O O O O O O O O Si Si Si Si O Si O Si Hf O O O Hf Hf O O O O O O Hf Hf O O O O O O O O O O O O O O O Hf Hf O O Hf Hf O O Hf Hf O O O Hf O O Hf Hf Hf O Hf O O O O O Hf O O Hf Hf O Hf O O O O Hf Hf O O Hf Hf Sc Sc O Y O O O O Sc O O Sc O Sc O Y O O Sc O", "tags": "00010011011110000011101100110101000001010110010010111111110011111000000011221221212122212111122122222211211112222122112211212112221121111212111211111111111111111111", "positions_angstrom": [[3.497, 2.172, 6.306], [4.709, 10.22, 8.633], [0.591, 2.062, 8.668], [7.454, 2.585, 9.346], [2.102, 1.363, 6.316], [1.678, 7.81, 5.208], [1.054, 1.944, 10.196], [3.148, 3.489, 10.547], [9.574, 1.588, 8.324], [8.736, 0.564, 10.52], [6.1, 3.386, 9.157], [9.794, 5.448, 11.952], [5.682, 3.869, 10.662], [1.025, 2.388, 5.65], [9.637, 4.157, 6.399], [4.038, 8.484, 5.86], [7.383, 0.137, 8.275], [5.687, 0.768, 6.466], [4.594, 8.625, 10.604], [4.229, 4.516, 11.144], [9.935, 6.09, 10.478], [10.448, 8.305, 8.941], [4.663, 10.286, 10.268], [8.248, 5.357, 12.478], [1.365, 6.654, 7.588], [8.922, 6.267, 8.019], [8.03, 7.87, 10.036], [2.291, 7.756, 9.871], [2.509, 8.99, 5.966], [9.6, 4.578, 17.792], [2.26, 10.498, 5.441], [3.436, 0.777, 10.79], [4.19, 7.248, 8.236], [8.236, 1.189, 9.143], [9.948, 6.637, 5.673], [6.011, 10.142, 7.607], [7.526, 5.428, 5.979], [3.86, 7.404, 9.819], [5.747, 3.474, 6.38], [6.488, 8.888, 15.072], [4.978, 2.168, 6.92], [10.088, 5.585, 15.43], [-0.062, 3.953, 12.073], [4.911, 2.234, 8.563], [9.001, 5.64, 6.527], [8.297, 9.777, 12.676], [5.216, 6.1, 6.34], [1.629, 1.094, 7.864], [0.401, 2.62, 12.933], [0.963, 3.523, 8.028], [8.718, 0.736, 12.149], [9.295, 7.162, 9.358], [5.373, 8.451, 13.895], [2.457, 2.073, 10.983], [0.823, 6.221, 14.527], [4.122, 6.002, 10.573], [4.448, 4.434, 12.734], [1.994, 2.377, 12.528], [6.573, 4.87, 8.433], [2.074, 9.091, 7.518], [2.539, 7.11, 17.71], [7.775, 1.969, 12.58], [10.22, 1.208, 12.568], [6.087, 0.128, 10.859], [6.434, 8.293, 16.563], [6.244, 4.941, 6.826], [4.938, 7.596, 6.868], [1.471, 7.997, 8.514], [6.199, 8.6, 7.14], [1.042, 6.544, 5.989], [1.518, 5.007, 5.706], [0.704, 3.779, 6.425], [9.476, 8.634, 19.386], [5.731, 1.952, 17.532], [6.079, 6.052, 21.716], [9.579, 3.529, 21.526], [6.056, 3.263, 19.433], [7.828, 4.936, 22.008], [7.824, 8.816, 23.461], [7.804, 9.906, 19.887], [6.079, 3.527, 21.524], [0.8, 2.104, 19.753], [2.578, 6.051, 21.717], [4.475, 4.617, 16.05], [4.328, 4.937, 22.008], [0.827, -0.311, 21.993], [7.832, 6.377, 23.528], [7.92, 4.624, 19.896], [9.578, 0.808, 21.708], [1.379, 7.579, 15.177], [7.843, 2.155, 19.252], [2.444, 4.622, 17.962], [4.36, 4.624, 19.782], [4.326, 8.817, 23.465], [4.328, 6.376, 23.531], [4.341, 2.124, 19.611], [6.075, 8.78, 21.512], [4.326, 3.563, 23.477], [9.578, 6.054, 21.706], [4.326, 1.121, 23.522], [9.578, 8.783, 21.51], [6.079, 7.526, 23.098], [0.827, 0.676, 18.298], [6.735, 9.534, 17.607], [2.578, 8.777, 21.511], [9.47, 3.496, 15.971], [9.587, 3.271, 19.42], [0.941, 7.365, 19.74], [5.112, 7.687, 17.292], [0.827, 4.937, 22.006], [9.578, 7.524, 23.093], [0.829, 3.563, 23.478], [0.828, 1.12, 23.524], [2.375, 9.74, 17.834], [2.578, 7.526, 23.098], [2.577, 0.804, 21.706], [9.685, 7.148, 18.016], [4.119, 0.688, 17.994], [9.578, 2.27, 23.106], [6.078, 2.27, 23.104], [6.286, 4.646, 17.89], [6.212, 3.447, 16.172], [7.827, 3.563, 23.48], [0.792, 9.901, 19.885], [2.576, 3.527, 21.522], [7.91, 2.231, 16.203], [0.094, 2.888, 14.499], [4.326, -0.312, 21.992], [0.823, 6.376, 23.528], [6.078, 0.804, 21.71], [3.485, 3.884, 14.503], [2.597, 3.256, 19.418], [7.828, 1.121, 23.526], [2.63, 8.424, 19.421], [7.616, 7.389, 19.46], [3.021, 2.072, 14.92], [0.734, 4.677, 19.863], [0.826, 8.816, 23.464], [0.836, 5.996, 18.289], [7.828, -0.31, 21.992], [4.212, 7.634, 14.645], [7.479, 7.043, 16.466], [6.023, 8.564, 19.442], [2.578, 2.27, 23.102], [7.05, 8.906, 11.407], [4.48, 0.838, 14.534], [1.95, 5.1, 14.298], [6.79, 3.701, 12.85], [7.635, 4.497, 15.049], [-0.058, 6.478, 13.104], [10.022, 2.118, 17.531], [5.5, 2.679, 14.436], [7.993, 0.802, 17.776], [9.62, 10.044, 17.904], [4.825, 9.832, 13.273], [4.209, 5.776, 18.028], [4.226, -0.23, 16.158], [8.018, 5.928, 18.206], [2.51, 1.826, 17.873], [8.191, 6.623, 14.374], [4.353, 7.34, 19.65], [6.399, 7.586, 12.942], [3.042, 8.333, 16.081], [4.369, 9.947, 19.644]]}, "run_times": ["melt and quench of 2 cells with the learned potential PET-MAD, 64 runs (164 atoms): 3,015 to 5,520 s each on 4 vCPUs (AMD EPYC, Intel Xeon).", "r²SCAN relaxation, 128 runs (164 atoms): 101 to 997 s each on 16 vCPUs (AMD EPYC, Intel Xeon).", "HSE06 single point, 4 runs (164 atoms): 421 to 898 s each on 16 vCPUs (AMD EPYC, Intel Xeon)."]}